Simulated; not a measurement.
{"formula": "CdZn2F6", "space_group": "C2/m", "property": "spin–orbit splittings at the band edges", "method": {"name": "r²SCAN with spin–orbit coupling", "program": "dft", "known_error": "In our tests on 11 semiconductors with no atom heavier than tellurium, r²SCAN's split-off energies were typically 5% under the measured ones (in Carrier and Wei, arXiv:cond-mat/0403409), while its gaps are usually too narrow, and its spin splittings have had only one test against measurement (Sakano et al., arXiv:1205.3005)."}, "notes": ["The bands, and so the gap, were made self-consistent with spin–orbit coupling, with no atom moved.", "The crystal has an inversion, which with time reversal keeps every level twofold, so no band's spins are split.", "Coordinates of k are in the reciprocal axes of the conventional cell.", "The remaining notes are on the crystal's structure and ground state.", "The gap of a halide in r²SCAN is typically 25 to 35% too narrow, by our tests."], "values": {"r²SCAN_gap_without_the_coupling_eV": 3.78, "r²SCAN_gap_with_the_coupling_eV": 3.78, "valence_top_at": "near k = (0.35, 0.44, 0.19)", "conduction_bottom_at": "Γ", "valence_spin_splitting_meV": 0, "valence_spin_splitting_coefficient_α_eV_Å": 0, "conduction_spin_splitting_meV": 0, "conduction_spin_splitting_coefficient_α_eV_Å": 0}, "structure": {"cell": {"a": 10.231, "b": 3.825, "c": 6.979, "beta": 119.01}, "sites": [["Cd", "2a", 0, 0, 0], ["Zn", "4i", 0.1748, 0, 0.6106], ["F", "4i", 0.014, 0, 0.6938], ["F", "4i", 0.2872, 0, 0.4111], ["F", "4i", 0.3538, 0, 0.9029]], "relaxed_in": "r²SCAN", "starting_structure": "a calculated one from the Alexandria database"}, "ground_state": {"method": "r²SCAN", "program": "dft", "energy_above_hull_meV_per_atom": 39, "magnetic_order": "none"}, "notes_on_the_results": {"notes": ["Without the coupling, neither edge is a threefold level that lies clear of the other bands, so no split-off energy is given."]}, "run_times": {"this_property": ["r²SCAN+SOC single point with band energies (9 atoms, 100 k-points, with a search for the band edges over many further k-points): 8 s on 16 vCPUs (Intel Xeon)."]}}